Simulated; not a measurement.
{"formula": "Tb", "space_group": "P6_3/mmc", "property": "magnetic ground state among collinear orders", "method": {"name": "r²SCAN", "program": "our DFT code", "known_error": "On metals with no moment on V to Ni or in an f shell in our tests, it told rightly whether a magnet has a net moment or is an antiferromagnet in 4 of 7, gave moments to 7 of 18 that have no magnetic order, and made weak magnets' moments several times too large. Its competing phases and elements may have used any of our builds. Put on one zero, their energies agreed within 0.13 meV per atom in nine of ten, but about one magnetic run in fifty ended in another state."}, "notes": ["The moments are spins alone, and a site's is that within a sphere whose radius is about 0.4 of its atom's shortest bond.", "Tb is calculated as trivalent, with its 4f electrons held in the core, so their moment and levels are left out. Its PAW file is pslibrary's, regenerated with an added f projector that was set by agreement with VASP."], "caution": "Some of these results are doubtful; see the notes after them.", "values": {"magnetic_order_without_4f_moments": "antiferromagnetic", "kind_of_order_is_decided_in_this_method": false, "net_moment_without_4f_moments_μB_per_formula_unit": 0.0, "site_moments_without_4f_moments_μB": {"Tb": [0.22, -0.22]}, "list_of_orders": [{"order": "the ground state's order (spins opposed in half of the Tb–Tb pairs at 3.57 Å)", "energy_meV_per_magnetic_atom": -0.1}, {"order": "parallel spins (0.3 μB on Tb)", "energy_meV_per_magnetic_atom": 0}, {"order": "no moments", "energy_meV_per_magnetic_atom": 21}]}, "structure": {"cell": {"a": 3.632, "c": 5.721}, "sites": [["Tb", "2c", "1/3", "2/3", 0.25]], "relaxed_in": "r²SCAN", "starting_structure": "a measured one from the Crystallography Open Database"}, "measured": ["The measured magnetic order is ferromagnetic (quoted by Paul, Scientific Reports, 2016). The calculation holds the 4f electrons of Tb in the core, and so leaves out their moments.", "The measured net moment is 9.34 μB per formula unit, at a low temperature, from the saturated magnetisation (quoted by Jensen and Mackintosh, 1991). The calculation holds the 4f electrons of Tb in the core, and so leaves out their moments.", "A real order can be non-collinear, or repeat over a longer distance than any of the few arrangements that are calculated.", "A measured moment includes the orbital part, which a calculation without spin–orbit coupling leaves out."], "ground_state": {"method": "r²SCAN", "program": "our DFT code", "energy_above_hull_meV_per_atom": 0}, "notes_on_the_results": {"notes": ["By their coarse meshes of k-points, the list's energies can be several meV off.", "Its only moments lie outside the 4f shells of Tb. The real crystal's order would be set by the 4f moments, which are left out.", "The magnetic order is undecided, since the lowest states are too close to rank with confidence. One of them has a net moment of 0.6 μB per formula unit, and the values are for another. Spins are opposed in half of the Tb–Tb pairs at 3.55 Å and in none at 3.63 Å. The spins form (001) layers 2.9 Å apart, two up and two down. DFT often gives a metal weak moments, outside its 4f shells, that the real one lacks, so this one's may not be real. In the real crystal, ordered 4f spins can induce such weak moments, and set their order.", "This is the lowest state found from seven collinear starts. The list's distances and energies, per Tb, are from rougher runs with fewer k-points, on the structure relaxed from parallel spins. With the two compared states relaxed and with the full k-points, this state lies 1.5 meV per Tb below parallel spins."]}}